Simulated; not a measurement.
{"formula": "Li3Mg2USe6", "space_group": "C2/m", "property": "magnetic ground state among collinear orders", "method": {"name": "r²SCAN", "program": "dft", "known_error": "On compounds of Ce, Yb and the actinides in our tests, it told rightly whether a magnet has a net moment or is an antiferromagnet in 29 of 41, and gave moments to 30 of 43 that have no magnetic order. Its competing phases and elements may have used any of our builds. Put on one zero, their energies agreed within 0.13 meV per atom in nine of ten, but about one magnetic run in fifty ended in another state."}, "notes": ["The moments are spins alone, and a site's is that within a sphere whose radius is about 0.4 of its atom's shortest bond.", "A label such as Se1 counts that element's sites, in the structure's order.", "The values with spin–orbit coupling rest on a further run, with no atom moved and the spins started along c. All the others leave it out. A small change in an actinide's spin doesn't show that the coupling matters little.", "A partly filled 5f shell has several states in r²SCAN, and a calculation can end in one that is up to 0.1 eV per atom above the lowest, with another gap and another ranking of the magnetic orders.", "The moments on uranium are the spins alone, without the orbital moment, which opposes the spin and is usually as large or larger. The real moments on uranium, and their order, may be quite different, or they may vanish.", "r²SCAN puts the filled 5f levels of uranium too high and the empty ones too low, so the real gap may be much wider than r²SCAN's.", "With spin–orbit coupling a gap in r²SCAN is usually too narrow, so it needn't be nearer the real one than the gap without."], "caution": "Some of these results are doubtful; see the notes after them.", "values": {"magnetic_order": "antiferromagnetic", "kind_of_order_is_decided_in_this_method": true, "net_moment_μB_per_formula_unit": 0.0, "site_moments_μB": {"U": [1.35, -1.35], "Se1": [0.05, -0.05], "Se2": [0.05, -0.05]}, "with_spin_orbit": {"sizes_of_spin_moments_μB": {"U": 1.22}}, "without_it_on_the_same_k_points": {"sizes_of_spin_moments_μB": {"U": 1.35}}, "list_of_orders": [{"order": "the ground state's order (spins opposed in 2/3 of the U–U pairs at 6.76 Å and none at 6.83 Å)", "energy_meV_per_magnetic_atom": -3.8}, {"order": "spins opposed in 2/3 of the U–U pairs at 6.76 Å and all at 6.83 Å", "energy_meV_per_magnetic_atom": -3.3}, {"order": "spins opposed in none of the U–U pairs at 6.76 Å and all at 6.83 Å", "energy_meV_per_magnetic_atom": -2.9}, {"order": "parallel spins", "energy_meV_per_magnetic_atom": 0}]}, "structure": {"cell": {"a": 6.763, "b": 11.713, "c": 6.827, "beta": 109.25}, "sites": [["Li", "2a", 0, 0, 0], ["Li", "4g", 0, 0.3373, 0], ["Mg", "4h", 0, 0.1672, 0.5], ["U", "2d", 0, 0.5, 0.5], ["Se", "4i", 0.2467, 0, 0.7432], ["Se", "8j", 0.2481, 0.3331, 0.7456]], "relaxed_in": "r²SCAN", "starting_structure": "a calculated one from the Alexandria database"}, "ground_state": {"method": "r²SCAN", "program": "dft", "energy_above_hull_meV_per_atom": 0}, "notes_on_the_results": {"notes": ["By their coarse meshes of k-points, the list's energies can be several meV off.", "Spins are opposed in 2/3 of the U–U pairs at 6.76 Å and in none at 6.83 Å. The spins form alternating (110) layers, 5.6 Å apart. With its spins parallel, the net moment is 1.00 μB per formula unit, which counts the spin outside the spheres too.", "This is the lowest state found from seven collinear starts. The list's distances and energies, per U, are from rougher runs with fewer k-points, on the structure relaxed from parallel spins. With the full k-points, and relaxed only where that promised a gain, this state lies 3.4 meV per U below parallel spins. Relaxing this order promised next to no gain, so its structure is the one to which the parallel start relaxed. The list leaves out the state without moments, which lies at +685.", "The ground state's band edges weren't searched for again with spin–orbit coupling, so its gap with that may be too wide."]}}